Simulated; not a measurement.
{"formula": "AsSF", "space_group": "P2_1/m", "property": "point defect", "of": {"defect": "interstitial As"}, "method": {"name": "r²SCAN+rVV10 supercell at one k-point, searched from several starting structures in PBEsol, corrected for its size, and set against HSE06's band edges", "program": "VASP 6.6.1, with our DFT code for the band edges and the permittivity, and pydefect 0.10.1 for the correction"}, "notes": ["Charges from +3 to −3 were calculated, in a supercell of 48 atoms whose images lie 10.4 Å apart. There, at one mean-value k-point, away from Γ, VASP relaxed 22 defect structures with PBEsol, and then, with r²SCAN+rVV10, the best at each charge that the defect held. A relaxation stops, often at its first step in the second functional, once it is predicted to gain under 4 meV more in the first or 8 meV in the second, and that gain is counted. One that runs out of steps may have up to 50 meV left. The size correction (after Kumagai and Oba) uses a static permittivity of 3.9 to 9.7 by axis.", "Each charge's spin was chosen at a k-point that splits degenerate levels, and in PBEsol unless another came close there, so a higher one may be the true one. Only its likeliest places were calculated, so a lower one may have been missed. Only the nearest neighbours are listed, so longer bonds may be left out.", "The remaining notes are on the crystal's structure and ground state.", "The gap in r²SCAN+rVV10 is typically 20 to 30% too narrow, by our tests."], "caution": "Some of these results are doubtful; see the notes after them.", "values": {"stable_charges": null, "transition_levels": null, "formation_energy_with_fermi_level_at_valence_band_top_eV": null, "formation_energy_with_fermi_level_in_mid_gap_eV": null}, "structure": {"cell": {"a": 4.668, "b": 3.266, "c": 8.117, "beta": 92.7}, "sites": [["As", "2e", 0.2366, 0.25, 0.1702], ["S", "2e", 0.764, 0.25, 0.6393], ["F", "2e", 0.6166, 0.25, 0.1407]], "relaxed_in": "r²SCAN+rVV10", "starting_structure": "a calculated one from the Alexandria database"}, "ground_state": {"method": "r²SCAN+rVV10", "program": "our DFT code", "energy_above_hull_meV_per_atom": 54, "magnetic_order": "none"}, "notes_on_the_results": {"notes": ["The band edges are HSE06's, by our DFT code, 3.4 eV apart. Aligned by the mean electrostatic potential, HSE06's valence-band top lies 0.31 eV below r²SCAN+rVV10's, and its conduction-band bottom 0.32 eV above r²SCAN+rVV10's, whose gap is 2.82 eV with the supercell's settings. Unless it is said below, a deep level stays put while those edges move, so its depth changes by that edge's shift.", "The defect's levels aren't settled, since at a charge of −3 the whole cell rearranged. Started from the same rearrangement, the perfect supercell gains nothing that matters in PBEsol, so the rearrangement is the defect's own, and reaches too far for this cell.", "The study goes on without counting those runs of the defect, so none of the numbers below is settled. That leaves no calculated state at a charge of −3, though one there may be stable. It may lie far lower, so any formation energy below may be far too high, and any charge beyond those that were calculated is a guess. As the Fermi level rises through the gap, the defect's charge goes from +3 to +1, then −1, then −2. (+3/+1) lies 0.23 eV above the valence-band top and 3.22 eV below the conduction-band bottom. It takes more than one electron at once (negative U), and there the charge +2 lies 0.22 eV higher. (+1/−1) lies 1.60 eV above the valence-band top and 1.85 eV below the conduction-band bottom. It takes more than one electron at once (negative U), and there the charge 0 lies 0.18 eV higher. (−1/−2) lies 3.14 eV above the valence-band top and 0.31 eV below the conduction-band bottom.", "At a charge of +3, it has 1 F at 1.82 Å and 3 S at 2.65 to 2.70 Å, and one As atom has moved 0.8 Å away from it. At a charge of +1, it has 1 F at 1.82 Å and 1 S at 2.39 Å, and one F atom has moved 1.0 Å off its site. At a charge of −1, it has 1 S at 2.37 Å and 2 As at 2.45 Å, and one S atom has moved 1.1 Å away from it. At a charge of −2, with one unpaired electron and 55% of the atoms' spin on one As, it has 1 S at 2.29 Å and 2 As at 2.46 Å, and one S atom has moved 1.1 Å away from it.", "Formation energy, not settled: 2.15 eV with the Fermi level in mid-gap (0.21 eV at the valence-band top and 0.11 eV at the conduction-band bottom), under the conditions of growth that favour the defect most, with a chemical potential, counted from the element at 0 K, of −0.12 eV for As, in equilibrium with solid As₂S₃ from the Materials Project and solid As₄S₄ from the Materials Project. Under the conditions that favour it least, it costs 0.31 eV more. These energies put the crystal 54 meV per atom above its competing phases of other formulas, so it is taken as level with them, which narrows the chemical potentials' range or fixes them.", "At a charge of 0 the defect can capture a hole from the valence-band top, which frees 1.78 eV. Its luminescence isn't settled, since its levels aren't, so these numbers are only for information. The atoms then rearrange, by 25.0 amu^½ Å in mass-weighted distance, and give 1.52 eV to phonons, so the emission peaks at 0.25 eV. Of that relaxation, 0.16 eV is the correction for the cell's size, mostly for the ions' polarisation beyond it. The motion and its forces are only those within the cell. An atom moves by 1.5 Å or more, so that distance is too long if a like site lies nearer. By the forces that set off that motion, the phonons' mean energy is 11 meV, and so the Huang–Rhys factor is 141. That makes the band 0.30 eV wide at half its height in the cold, and 0.67 eV at 300 K. The two states' parabolas cross 0.01 eV up, which is the classical barrier to capture without light. Any error in HSE06's gap passes into these energies. This capture is at the level (+1/0), 1.78 eV above the valence-band top and 1.67 eV below the conduction-band bottom. That isn't among the levels above, since the state at a charge of 0 misses being stable by 0.18 eV where it comes nearest. In that state, with one unpaired electron and 54% of the atoms' spin on one As, it has 2 S at 2.36 to 2.75 Å and 1 As at 2.43 Å, and one F atom has moved 0.9 Å away from it.", "At a charge of +3, −1 and −3 at least one starting structure didn't settle, or rearranged the whole cell, and is left out. That near the valence-band top, and at so high a charge, (+3/+1) may not lie in the gap at all, given the error of the correction for the cell's size. The search stops at a charge of +3, though the defect has more electrons to lose. So a level may be missing, and the formation energy too high where the Fermi level is low.", "These further numbers aren't settled. A state at a charge of −3 isn't counted, since the whole cell rearranged. If it is counted, then by r²SCAN+rVV10's own states, at +3, +2, +1, 0, −1, −2 and −3, (−1/−3) lies 0.54 eV below the conduction-band bottom.", "The remaining notes are on the crystal's structure and ground state.", "The crystal's relaxation began in space group P-1 with 6 atoms in the primitive cell, and ended within 0.03 Å of the higher symmetry of space group P2_1/m.", "Started from a learned potential's guess instead, DFT relaxes the crystal into another form, with space group C2/m and 20.57 Å³ per atom, which is 5 meV per atom lower."], "on_the_method": {"known_error": "This sort of defect wasn't checked systematically, but donors' levels deeper than 0.1 eV were 0.4 eV from measured ones on average, and anion vacancies' 0.6 eV; formation energies were 0.5 eV off for Schottky and Frenkel pairs, nearly all in halides, and a like calculation of neutral oxygen vacancies was 0.8 eV off."}}, "run_times": {"this_property": ["Our DFT code, r²SCAN single point, 2 runs (6 atoms): 9 s (80 k-points) and 17 s (324 k-points) on 4 vCPUs (AMD EPYC).", "Our DFT code, r²SCAN single point with band energies, 3 runs (6 atoms, 80 k-points): from 10 s (bands at 75 k-points) to 12 s (bands at 60 k-points) on 4 vCPUs (AMD EPYC), summing to 33 s.", "Our DFT code, HSE06 single point with band energies (6 atoms, 80 k-points, bands at 6 k-points): 47 s on 16 vCPUs (AMD EPYC).", "Our DFT code, r²SCAN single point with band energies (6 atoms, 144 k-points, bands at 4 k-points): 13 s on 4 vCPUs (Intel Xeon).", "Our DFT code, r²SCAN DFPT Γ-point phonons, permittivity and Born charges with their ground state (6 atoms, 120 k-points, further k-points of its own for the field's response): 19 s on 16 vCPUs (AMD EPYC).", "pydefect, finite-size charge corrections, 28 runs: 1 to 2 s each on 4 vCPUs (AMD EPYC), summing to 48 s.", "Its runs, timed or not, include those on the perfect crystal, and any on an element, but not those behind its hull of competing phases."]}}